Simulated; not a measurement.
{"formula": "Y3AuAl3Ge2", "space_group": "P-62m", "property": "orbital make-up of the electronic states", "method": {"name": "r²SCAN, with Löwdin's projections of the states", "program": "our DFT code", "known_error": "In our tests on 61 crystals, our DFT code and VASP agreed within 0.05 eV on a centre and 1 point on a share nine times in ten, but another choice of orbitals often changes a share by 10 to 60% of itself, and typically moves a centre by 0.1 eV, or by 0.3 for an early metal's d and 0.7 for a metal's p."}, "notes": ["Our DFT code projects the states on free atoms' orbitals, made orthogonal by Löwdin's method, and our own script averages over energy, so counts and shares are approximate.", "A shell's centre is the mean energy of the middle 80% of its filled states, over all its element's atoms, and its marks are the means around their 10% and 90% points. Its count includes its share of the bonds, so a formally empty shell has one too.", "Energies are from the Fermi level, and states are counted down to −12 eV, or −17 for Y 4d, Al 3p, Ge 4s and Ge 4p. A shell may have gaps between its marks, so its centre is a mean and needn't be a level. Weight in a distant band can pull a mark far out, and the centre too.", "Densities of states are of both spins, and are converged to about 5%, except beside narrow peaks and in dips. Those at the Fermi level are averaged over about 0.1 eV, so beside a steep edge they take in its tail.", "The rest of the states lies in shells that aren't named, such as most elements' outer s, or in no orbital, as between the atoms. Most metals' empty p shells aren't projected on, so their neighbours' counts and shares take in part of that weight.", "The d shell of Y is wide enough to take in part of the neighbours' states, so its weight in the filled states and at the Fermi level can be too high.", "These states are calculated without spin–orbit coupling, which would split Au 5d."], "structure": {"cell": {"a": 7.046, "c": 4.245}, "sites": [["Y", "3f", 0.4143, 0, 0], ["Au", "1a", 0, 0, 0], ["Al", "3g", 0.7646, 0, 0.5], ["Ge", "2d", "1/3", "2/3", 0.5]], "relaxed_in": "r²SCAN", "starting_structure": "a calculated one from the Alexandria database"}, "values": {"filled_shells": {"Y 4d": {"electrons_per_atom": 2.2, "centre_eV": -2.75, "lower_mark_eV": -7.5, "upper_mark_eV": -0.3}, "Au 5d": {"electrons_per_atom": 9.5, "centre_eV": -6.27, "lower_mark_eV": -7.0, "upper_mark_eV": -4.9}, "Al 3p": {"electrons_per_atom": 2.2, "centre_eV": -3.81, "lower_mark_eV": -8.7, "upper_mark_eV": -0.9}, "Ge 4s": {"electrons_per_atom": 1.3, "centre_eV": -9.2, "lower_mark_eV": -10.3, "upper_mark_eV": -5.0}, "Ge 4p": {"electrons_per_atom": 3.0, "centre_eV": -3.16, "lower_mark_eV": -5.6, "upper_mark_eV": -1.6}}, "states_at_the_fermi_level_per_eV_per_atom": 0.47, "mean_states_per_eV_per_atom_in_ranges_from_the_fermi_level": {"−1.5 to 0 eV": 0.28, "−0.3 to 0 eV": 0.45, "0 to 0.3 eV": 0.36, "0 to 1.5 eV": 0.53}, "shares_at_the_fermi_level_percent": {"Y 4d": 49, "Al 3p": 20, "Ge 4p": 12, "Au 5d": 5, "Ge 4s": 2, "the rest": 12}, "states_at_the_fermi_level_per_eV_per_atom_of_its_element": {"Y 4d": 0.68, "Au 5d": 0.2, "Al 3p": 0.28, "Ge 4s": 0.043, "Ge 4p": 0.25}}, "ground_state": {"method": "r²SCAN", "program": "our DFT code", "energy_above_hull_meV_per_atom": 3, "magnetic_order": "none"}, "notes_on_the_results": {"notes": ["Within 1.5 eV of the Fermi level the density of states, per eV and atom and averaged over about 0.1 eV, is highest (1.03) at +1.05 eV. It stays above half of that from +0.83 to +1.33 eV. Within 1.5 eV of the Fermi level it is lowest (0.090) at −1.00 eV."]}, "run_times": {"this_property": ["Our DFT code, r²SCAN single point with density of states (9 atoms, 324 k-points, 1,936-point k-mesh for the density of states): 16 s on 16 vCPUs (AMD EPYC)."]}}